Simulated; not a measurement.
{"formula": "NaSbF4", "space_group": "P2_1/c", "property": "infrared spectrum", "method": {"name": "r²SCAN+rVV10, from the harmonic vibrations at Γ and the Born charges, with the response to a field in r²SCAN", "program": "dft", "known_error": "In our tests of r²SCAN on 200 measured infrared and Raman lines of 41 crystals, half of the frequencies were within 1.6% and nine in ten within 7%, soft ones worst, but no intensity was compared with a measurement."}, "notes": ["By symmetry, the optical modes are 18Ag + 18Bg, seen in Raman spectra alone; and 17Au + 16Bu, seen in infrared spectra alone.", "Only a few kinds of bond are examined in naming a mode's motion, so it may also stretch others.", "The lines are at their harmonic, transverse frequencies. Stability away from Γ wasn't calculated. Intensities are areas, averaged over directions and for a mole of the formula as it's written. A relative one has the largest as 100, and is null where symmetry forbids the line. Brackets give the direction of the field that is absorbed. Only the main shares of the kinetic energy are given.", "The values leave out spin–orbit coupling.", "The remaining notes are on the crystal's structure and ground state.", "The gap of a halide in r²SCAN+rVV10 is typically 25 to 35% too narrow, by our tests."], "caution": "Some of these results are doubtful; see the notes after them.", "structure": {"cell": {"a": 7.87, "b": 5.316, "c": 8.486, "beta": 97.54}, "sites": [["Na", "4e", 0.1221, 0.2203, 0.1478], ["Sb", "4e", 0.336, 0.7366, 0.3709], ["F", "4e", 0.1221, 0.5653, 0.8488], ["F", "4e", 0.1631, 0.0353, 0.9166], ["F", "4e", 0.2623, 0.5997, 0.157], ["F", "4e", 0.394, 0.0449, 0.2332]], "relaxed_in": "r²SCAN+rVV10", "starting_structure": "a measured one from the Crystallography Open Database"}, "values": {"infrared_active_lines": 33, "strongest_line_cm-1": 289, "its_intensity_km_per_mol": 228, "total_intensity_km_per_mol": 1596, "highest_polar_longitudinal_frequency_cm-1": 577, "lines": [{"frequency_cm-1": 32, "symmetry": "Au (∥ b)", "relative_intensity": 0, "raman_active": false, "kinetic_energy": "F 73%, Sb 26%"}, {"frequency_cm-1": 35, "symmetry": "Ag", "relative_intensity": null, "raman_active": true, "kinetic_energy": "Sb 49%, F 43%", "motion": "shifts SbF₄ groups"}, {"frequency_cm-1": 44, "symmetry": "Bg", "relative_intensity": null, "raman_active": true, "kinetic_energy": "Sb 47%, F 47%", "motion": "shifts SbF₄ groups"}, {"frequency_cm-1": 47, "symmetry": "Bg", "relative_intensity": null, "raman_active": true, "kinetic_energy": "F 66%, Sb 26%", "motion": "turns SbF₄ groups"}, {"frequency_cm-1": 48, "symmetry": "Bu (⊥ b)", "relative_intensity": 0, "raman_active": false, "kinetic_energy": "Sb 48%, F 43%", "motion": "shifts SbF₄ groups"}, {"frequency_cm-1": 65, "symmetry": "Ag", "relative_intensity": null, "raman_active": true, "kinetic_energy": "Sb 46%, F 42%", "motion": "shifts SbF₄ groups"}, {"frequency_cm-1": 65, "symmetry": "Bg", "relative_intensity": null, "raman_active": true, "kinetic_energy": "Sb 60%, F 34%", "motion": "shifts SbF₄ groups"}, {"frequency_cm-1": 72, "symmetry": "Au (∥ b)", "relative_intensity": 0, "raman_active": false, "kinetic_energy": "F 70%, Na 25%", "motion": "turns SbF₄ groups"}, {"frequency_cm-1": 80, "symmetry": "Ag", "relative_intensity": null, "raman_active": true, "kinetic_energy": "Sb 51%, F 45%", "motion": "shifts SbF₄ groups"}, {"frequency_cm-1": 90, "symmetry": "Ag", "relative_intensity": null, "raman_active": true, "kinetic_energy": "F 74%, Sb 21%"}, {"frequency_cm-1": 95, "symmetry": "Bg", "relative_intensity": null, "raman_active": true, "kinetic_energy": "F 60%, Sb 23%, Na 18%"}, {"frequency_cm-1": 97, "symmetry": "Bu (⊥ b)", "relative_intensity": 4, "raman_active": false, "kinetic_energy": "F 88%", "motion": "turns SbF₄ groups"}, {"frequency_cm-1": 104, "symmetry": "Au (∥ b)", "relative_intensity": 3, "raman_active": false, "kinetic_energy": "F 44%, Sb 40%, Na 16%"}, {"frequency_cm-1": 112, "symmetry": "Bg", "relative_intensity": null, "raman_active": true, "kinetic_energy": "F 61%, Sb 20%, Na 19%"}, {"frequency_cm-1": 120, "symmetry": "Au (∥ b)", "relative_intensity": 1, "raman_active": false, "kinetic_energy": "Sb 47%, F 45%", "motion": "shifts SbF₄ groups"}, {"frequency_cm-1": 122, "symmetry": "Ag", "relative_intensity": null, "raman_active": true, "kinetic_energy": "F 55%, Sb 33%", "motion": "turns SbF₄ groups"}, {"frequency_cm-1": 126, "symmetry": "Bu (⊥ b)", "relative_intensity": 0, "raman_active": false, "kinetic_energy": "F 74%, Na 18%", "motion": "turns SbF₄ groups"}, {"frequency_cm-1": 127, "symmetry": "Bg", "relative_intensity": null, "raman_active": true, "kinetic_energy": "F 64%, Sb 21%, Na 15%", "motion": "turns SbF₄ groups"}, {"frequency_cm-1": 137, "symmetry": "Au (∥ b)", "relative_intensity": 9, "raman_active": false, "kinetic_energy": "F 58%, Sb 23%, Na 20%"}, {"frequency_cm-1": 145, "symmetry": "Ag", "relative_intensity": null, "raman_active": true, "kinetic_energy": "F 88%", "motion": "bends SbF₄ groups"}, {"frequency_cm-1": 150, "symmetry": "Bu (⊥ b)", "relative_intensity": 7, "raman_active": false, "kinetic_energy": "F 70%, Sb 19%", "motion": "turns SbF₄ groups"}, {"frequency_cm-1": 153, "symmetry": "Au (∥ b)", "relative_intensity": 6, "raman_active": false, "kinetic_energy": "F 72%, Na 22%", "motion": "bends SbF₄ groups"}, {"frequency_cm-1": 156, "symmetry": "Bu (⊥ b)", "relative_intensity": 8, "raman_active": false, "kinetic_energy": "Na 55%, F 32%"}, {"frequency_cm-1": 157, "symmetry": "Au (∥ b)", "relative_intensity": 0, "raman_active": false, "kinetic_energy": "F 72%, Na 22%"}, {"frequency_cm-1": 162, "symmetry": "Ag", "relative_intensity": null, "raman_active": true, "kinetic_energy": "Na 53%, F 32%"}, {"frequency_cm-1": 172, "symmetry": "Ag", "relative_intensity": null, "raman_active": true, "kinetic_energy": "F 91%"}, {"frequency_cm-1": 174, "symmetry": "Bg", "relative_intensity": null, "raman_active": true, "kinetic_energy": "F 47%, Na 43%"}, {"frequency_cm-1": 180, "symmetry": "Bu (⊥ b)", "relative_intensity": 17, "raman_active": false, "kinetic_energy": "Na 56%, F 36%"}, {"frequency_cm-1": 182, "symmetry": "Ag", "relative_intensity": null, "raman_active": true, "kinetic_energy": "Na 70%, F 23%"}, {"frequency_cm-1": 194, "symmetry": "Bg", "relative_intensity": null, "raman_active": true, "kinetic_energy": "F 55%, Na 35%"}, {"frequency_cm-1": 207, "symmetry": "Au (∥ b)", "relative_intensity": 8, "raman_active": false, "kinetic_energy": "Na 57%, F 37%"}, {"frequency_cm-1": 214, "symmetry": "Bu (⊥ b)", "relative_intensity": 10, "raman_active": false, "kinetic_energy": "F 88%", "motion": "bends SbF₄ groups"}, {"frequency_cm-1": 217, "symmetry": "Ag", "relative_intensity": null, "raman_active": true, "kinetic_energy": "F 53%, Na 41%"}, {"frequency_cm-1": 218, "symmetry": "Bg", "relative_intensity": null, "raman_active": true, "kinetic_energy": "F 65%, Na 29%"}, {"frequency_cm-1": 220, "symmetry": "Au (∥ b)", "relative_intensity": 0, "raman_active": false, "kinetic_energy": "F 50%, Na 34%, Sb 16%"}, {"frequency_cm-1": 223, "symmetry": "Bu (⊥ b)", "relative_intensity": 57, "raman_active": false, "kinetic_energy": "F 62%, Na 28%"}, {"frequency_cm-1": 231, "symmetry": "Ag", "relative_intensity": null, "raman_active": true, "kinetic_energy": "Na 62%, F 30%"}, {"frequency_cm-1": 235, "symmetry": "Bg", "relative_intensity": null, "raman_active": true, "kinetic_energy": "F 66%, Na 31%"}, {"frequency_cm-1": 240, "symmetry": "Au (∥ b)", "relative_intensity": 21, "raman_active": false, "kinetic_energy": "Na 62%, F 33%"}, {"frequency_cm-1": 241, "symmetry": "Bu (⊥ b)", "relative_intensity": 39, "raman_active": false, "kinetic_energy": "Na 65%, F 32%"}, {"frequency_cm-1": 248, "symmetry": "Bg", "relative_intensity": null, "raman_active": true, "kinetic_energy": "Na 56%, F 32%"}, {"frequency_cm-1": 256, "symmetry": "Bu (⊥ b)", "relative_intensity": 32, "raman_active": false, "kinetic_energy": "F 64%, Sb 28%", "motion": "bends SbF₄ groups"}, {"frequency_cm-1": 272, "symmetry": "Bg", "relative_intensity": null, "raman_active": true, "kinetic_energy": "F 65%, Na 22%", "motion": "bends SbF₄ groups"}, {"frequency_cm-1": 273, "symmetry": "Ag", "relative_intensity": null, "raman_active": true, "kinetic_energy": "F 86%", "motion": "bends SbF₄ groups"}, {"frequency_cm-1": 287, "symmetry": "Au (∥ b)", "relative_intensity": 0, "raman_active": false, "kinetic_energy": "F 93%", "motion": "bends SbF₄ groups"}, {"frequency_cm-1": 289, "symmetry": "Bu (⊥ b)", "relative_intensity": 100, "raman_active": false, "kinetic_energy": "F 79%, Sb 21%"}, {"frequency_cm-1": 317, "symmetry": "Bg", "relative_intensity": null, "raman_active": true, "kinetic_energy": "F 89%", "motion": "bends SbF₄ groups"}, {"frequency_cm-1": 323, "symmetry": "Au (∥ b)", "relative_intensity": 97, "raman_active": false, "kinetic_energy": "F 68%, Sb 23%", "motion": "bends SbF₄ groups"}, {"frequency_cm-1": 326, "symmetry": "Ag", "relative_intensity": null, "raman_active": true, "kinetic_energy": "F 90%"}, {"frequency_cm-1": 328, "symmetry": "Ag", "relative_intensity": null, "raman_active": true, "kinetic_energy": "F 84%", "motion": "bends SbF₄ groups"}, {"frequency_cm-1": 336, "symmetry": "Bu (⊥ b)", "relative_intensity": 16, "raman_active": false, "kinetic_energy": "F 90%", "motion": "bends SbF₄ groups"}, {"frequency_cm-1": 339, "symmetry": "Au (∥ b)", "relative_intensity": 13, "raman_active": false, "kinetic_energy": "F 88%", "motion": "bends SbF₄ groups"}, {"frequency_cm-1": 349, "symmetry": "Bg", "relative_intensity": null, "raman_active": true, "kinetic_energy": "F 84%", "motion": "bends SbF₄ groups"}, {"frequency_cm-1": 356, "symmetry": "Ag", "relative_intensity": null, "raman_active": true, "kinetic_energy": "F 95%"}, {"frequency_cm-1": 362, "symmetry": "Au (∥ b)", "relative_intensity": 10, "raman_active": false, "kinetic_energy": "F 95%", "motion": "stretches Sb–F"}, {"frequency_cm-1": 369, "symmetry": "Bg", "relative_intensity": null, "raman_active": true, "kinetic_energy": "F 97%", "motion": "stretches Sb–F antisymmetrically"}, {"frequency_cm-1": 377, "symmetry": "Bu (⊥ b)", "relative_intensity": 18, "raman_active": false, "kinetic_energy": "F 97%"}, {"frequency_cm-1": 417, "symmetry": "Au (∥ b)", "relative_intensity": 45, "raman_active": false, "kinetic_energy": "F 93%", "motion": "stretches Sb–F antisymmetrically"}, {"frequency_cm-1": 421, "symmetry": "Bu (⊥ b)", "relative_intensity": 15, "raman_active": false, "kinetic_energy": "F 97%", "motion": "stretches Sb–F antisymmetrically"}, {"frequency_cm-1": 424, "symmetry": "Ag", "relative_intensity": null, "raman_active": true, "kinetic_energy": "F 94%", "motion": "stretches Sb–F antisymmetrically"}, {"frequency_cm-1": 434, "symmetry": "Bg", "relative_intensity": null, "raman_active": true, "kinetic_energy": "F 93%", "motion": "stretches Sb–F antisymmetrically"}, {"frequency_cm-1": 472, "symmetry": "Ag", "relative_intensity": null, "raman_active": true, "kinetic_energy": "F 91%", "motion": "stretches Sb–F antisymmetrically"}, {"frequency_cm-1": 477, "symmetry": "Bu (⊥ b)", "relative_intensity": 65, "raman_active": false, "kinetic_energy": "F 91%", "motion": "stretches Sb–F antisymmetrically"}, {"frequency_cm-1": 504, "symmetry": "Au (∥ b)", "relative_intensity": 16, "raman_active": false, "kinetic_energy": "F 87%", "motion": "stretches Sb–F antisymmetrically"}, {"frequency_cm-1": 512, "symmetry": "Bg", "relative_intensity": null, "raman_active": true, "kinetic_energy": "F 88%", "motion": "stretches Sb–F antisymmetrically"}, {"frequency_cm-1": 523, "symmetry": "Bu (⊥ b)", "relative_intensity": 81, "raman_active": false, "kinetic_energy": "F 89%", "motion": "stretches Sb–F"}, {"frequency_cm-1": 543, "symmetry": "Au (∥ b)", "relative_intensity": 0, "raman_active": false, "kinetic_energy": "F 87%", "motion": "stretches Sb–F"}, {"frequency_cm-1": 557, "symmetry": "Ag", "relative_intensity": null, "raman_active": true, "kinetic_energy": "F 85%, Sb 15%", "motion": "stretches Sb–F"}, {"frequency_cm-1": 572, "symmetry": "Bg", "relative_intensity": null, "raman_active": true, "kinetic_energy": "F 86%", "motion": "stretches Sb–F"}]}, "ground_state": {"method": "r²SCAN+rVV10", "program": "dft", "energy_above_hull_meV_per_atom": 0, "magnetic_order": "none"}, "notes_on_the_results": {"notes": ["The second strongest line, at 323 cm⁻¹, is 97% as strong as the strongest, so a small error could make them change places.", "The Born charges, as means over directions and each element's atoms, are 1.14 for Na, 3.51 for Sb and −1.16 for F. A line's dipole needn't follow from the mean Born charges, since their principal values run from 2.96 to 4.28 for Sb and from −2.51 to −0.57 for F.", "The remaining notes are on the crystal's structure and ground state.", "Its volume ends 8% smaller than in the measured structure from which it began. The calculation leaves out thermal and zero-point expansion.", "Learned potentials relaxed some other structures of this formula and put them higher, and DFT didn't calculate them, so one may still be lower."]}, "run_times": {"this_property": ["r²SCAN+rVV10 finite-difference Γ-point phonons with their ground state (24 atoms, 32 k-points): 2.1 min on 16 vCPUs (AMD EPYC).", "r²SCAN DFPT permittivity and Born charges with their ground state (24 atoms, 32 k-points, further k-points of its own for the field's response): 19 s on 16 vCPUs (AMD EPYC).", "Together these used 39 vCPU-minutes."]}}